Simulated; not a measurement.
{"step": "SiH2C(CH3)(NCH3)2* → SiHC(CH3)(NCH3)2* + H*", "face": "NiSi(010)", "about": "Part of a network of reactions for the thermal atomic layer deposition of NiSi on itself. The slab was cut from the crystal at rev-vdW-DF2's lattice (a = 5.156, b = 3.364, c = 5.600 Å), and is 6.7 Å thick, with its lowest 40% of atoms held and Ni and Si outermost. In rev-vdW-DF2 its surface energy is 16% above that of the lowest face that was tried, (111), at chemical potentials midway between those of the film's equilibria with its two neighbouring solids. In rev-vdW-DF2's tests of this slab with Cl, CO and an adatom, a finer k-mesh than the energies' moved an energy of adsorption by up to 0.01 eV (0.9%), a wider cell (where the site was the same) by 0.05 eV (3.9%), and more held layers by 0.03 eV (2.3%), where the percentages are of those energies' mean size. Large adsorbates in the wide cell also shift the top atoms sideways, by up to 0.5 Å, which those tests don't cover. ", "method": "Plane-wave PAW DFT in our DFT code. rev-vdW-DF2 made the structures and vibrations, from starts that learned potentials proposed, and r²SCAN+rVV10, optB88-vdW and RPBE are single points on those structures. optB88-vdW is close kin to rev-vdW-DF2, so their agreement shows little, and RPBE has no dispersion, so it binds large fragments too weakly. A star marks what is adsorbed. Each fragment is alone in its cell on a clean face, where a film that grows is crowded and rough. Energies are electronic, with no zero-point energy unless they say so. The slab is Ni40Si40, with its lowest 32 atoms held, in a cell of 1.16 nm² by 25 Å, with a dipole correction. Its k-mesh is 2×2 shifted for structures and 3×3 shifted for energies, which are extrapolated from a Gaussian smearing of 0.2 eV. Each energy had a search for lower electronic states. rev-vdW-DF2's also tested for a magnet, and the other methods have spin only where it found one. Wavenumbers are with the slab held still, so by the reduced mass the stretch of a bond to one of its atoms is too low, by up to about half where that atom is much the lighter. Reactants and products are each at their lowest found, and apart, from runs that aren't among those timed here. Atoms count as bonded within 1.22 times the sum of their covalent radii plus 0.1 Å, and hollows of different stacking aren't told apart.", "search": "The learned potential PET-MAD began 18 scans and 40 guesses with the bonds half made, and refined the lowest, which it also tried at 24 other places. Another learned potential climbed from 32 copies of the lowest tops. DFT tried 2 of the lowest paths, and a lower one may exist. Moves between sites and conformers are taken to be faster than the step. One calculator jumped between all these structures, which is the likely cause of any warning on its trajectory's energy.", "known_errors": ["Against 15 barriers of small molecules on Ru, Rh, Ir and NiAl, derived from measurements (three are those of functionals that match molecular beams, one of them RPBE), the mean absolute error was 0.41 eV (46% of the mean size) in rev-vdW-DF2, 0.50 (55%) in r²SCAN+rVV10, 0.35 (39%) in optB88-vdW and 0.16 (18%) in RPBE. On average rev-vdW-DF2 put the 7 from the gas 0.56 eV (77%) too low, the 5 splittings on the surface 0.29 eV (31%) too low and the 3 recombinations 0.28 eV (22%) too high. In rev-vdW-DF2, 29 differences between them of over 0.2 eV (0.87 on average) were 58% off, and 86% had the right sign. So rev-vdW-DF2 missed our pass mark (0.2 eV and 25%, with differences under 50% off and 85% right in sign). RPBE met it. Trends between faces are barely tested. No measured case had a halogen, a precursor or a large ligand, or was on Mo or a silicide.", "A random 162 steps were searched again on PET-MAD alone, about three times as hard and from another seed. In rev-vdW-DF2 its top was over 0.1 eV lower (about 14% of a typical barrier) in 24, and that much higher in 11. Only 10 of the lower ones were converged saddles that lead to the products, and those were at most 0.5 eV lower.", "As a test of the program alone, VASP made r²SCAN+rVV10 single points on the same structures for 1099 steps of smaller fragments without spin. Its barriers differed from our DFT code's by a mean 0.004 eV (0.6% of their mean size), and by at most 0.03."], "outcome": "The top is a saddle that was converged on DFT's forces, with a negative curvature along its mode. DFT relaxations from its two sides gave the structures before and after it. Those could stop at 0.05 eV/Å, so either may be a shelf and no true minimum.", "top_above_the_reactants_eV": {"rev-vdW-DF2": 0.46, "r²SCAN+rVV10": 0.54, "optB88-vdW": 0.48, "RPBE": 0.46, "range": "0.08 eV, 16% of their mean size (0.08 eV without RPBE)"}, "reaction_energy_eV": {"rev-vdW-DF2": -0.03, "r²SCAN+rVV10": -0.1, "optB88-vdW": -0.04, "RPBE": -0.13, "range": "0.10 eV, of values near zero (0.07 eV without RPBE)", "signs": "too near zero to tell"}, "rates": {"about": "By transition-state theory, at kT/h over the highest in free energy of the top and the two sides, with no tunnelling, diffusion or count of equivalent paths. Where two fragments meet, a constant is per site, and is to be multiplied by both coverages. The adsorbate's atoms vibrate harmonically on a rigid slab, with imaginary modes and those under 50 cm⁻¹ raised to that, which understates the entropy of what is loosely bound.", "°C": [200, 300, 400], "forward": {"rev-vdW-DF2_zero_point_change_to_the_top_eV": -0.08, "rev-vdW-DF2_prefactor_over_the_top_at_300_°C_per_s": "1.7e+13", "log10_rate_constant_per_s": {"rev-vdW-DF2": [9.1, 9.9, 10.5], "r²SCAN+rVV10": [8.3, 9.2, 9.9], "optB88-vdW": [8.9, 9.7, 10.3], "RPBE": [9.1, 9.9, 10.5], "range": [0.8, 0.7, 0.6], "range_without_RPBE": [0.8, 0.7, 0.6]}}, "backward": {"rev-vdW-DF2_zero_point_change_to_the_top_eV": -0.05, "rev-vdW-DF2_prefactor_over_the_top_at_300_°C_per_s": "7.8e+12", "log10_rate_constant_per_s": {"rev-vdW-DF2": [8.2, 9.1, 9.7], "r²SCAN+rVV10": [6.7, 7.8, 8.6], "optB88-vdW": [7.9, 8.8, 9.5], "RPBE": [7.1, 8.2, 8.9], "range": [1.5, 1.3, 1.1], "range_without_RPBE": [1.5, 1.3, 1.1]}}}, "in_rev-vdW-DF2": {"apart": {"SiH2C(CH3)(NCH3)2*": "N to 1 Si (×2); Si to 2 Ni; H to 1 Ni", "SiHC(CH3)(NCH3)2*": "N to 1 Si (×2); Si to 2 Ni and 1 Si", "H*": "H to 1 Si"}, "along_the_path": {"before": {"eV_against_the_top_on_the_structures_mesh": -0.46, "parting_Si11–H13_Å": 1.61, "bonded": "N to 1 Si (×2); Si to 2 Ni; H to 1 Ni"}, "top": {"eV_against_the_top_on_the_structures_mesh": 0.0, "parting_Si11–H13_Å": 2.36, "bonded": "N to 1 Si (×2); Si to 2 Ni; H to 1 Ni"}, "after": {"eV_against_the_top_on_the_structures_mesh": -0.07, "parting_Si11–H13_Å": 2.83, "bonded": "N to 1 Si (×2); Si to 2 Ni; H to 2 Ni"}}, "at_the_top": {"bonds_to_the_slab_Å": {"N5–Si(s)": [1.76], "Si11–Ni(s)": [2.2, 2.29], "H13–Ni(s)": [1.53], "N14–Si(s)": [1.77]}, "own_bonds_Å": {"C1–N5": 1.46, "N5–C6": 1.48, "C6–C7": 1.54, "C6–Si11": 1.97, "Si11–H12": 1.5, "C6–N14": 1.47, "N14–C15": 1.45}, "bader_charge_e": -1.21, "bader_charges_e": {"C1": 0.32, "N5": -1.38, "C6": 0.06, "C7": 0.02, "Si11": 1.6, "N14": -1.39, "C15": 0.33}, "work_function_eV": {"clean": 5.01, "with_it": 4.19}, "d_band_centre_of_the_bonded_atoms_when_clean_eV": -1.77, "largest_move_of_a_slab_atom_Å": 0.21, "wavenumbers_cm-1": "569i 80 101 131 151 194 217 219 232 269 288 314 336 357 370 395 429 440 488 496 604 695 742 823 863 1022 1035 1046 1064 1076 1092 1109 1155 1188 1346 1369 1389 1394 1409 1414 1430 1442 1460 1704 2093 2701 2844 2920 2942 2950 2985 3001 3013 3030", "structure_Å": "C1 0.00 0.00 2.56; H2 -0.78 -0.59 2.07; H3 -0.34 0.22 3.59; H4 0.91 -0.63 2.63; N5 0.24 1.22 1.80; C6 1.29 2.13 2.31; C7 1.34 2.12 3.85; H8 1.75 1.17 4.23; H9 0.35 2.26 4.30; H10 2.00 2.93 4.18; Si11 3.10 1.66 1.70; H12 4.00 1.71 2.90; H13 3.73 -0.57 1.27; N14 1.08 3.49 1.80; C15 -0.09 4.16 2.30; H16 -1.04 3.80 1.83; H17 -0.03 5.24 2.10; H18 -0.19 4.03 3.39; Si(s) -0.38 1.28 0.15; Ni(s) 3.26 0.21 0.05; Ni(s) 3.87 2.83 -0.12; Si(s) 1.75 3.81 0.19"}}, "run_times": ["a search for a fragment's poses with the learned potential PET-MAD (98 atoms): 699 s on 16 vCPUs (AMD EPYC).", "a search for a step's saddles with the learned potential PET-MAD (98 atoms): 1,007 s on 16 vCPUs (Intel Xeon).", "rev-vdW-DF2 search for a saddle and its ends in our DFT code, with the learned potential PET-MAD choosing the steps (98 atoms): 778 s on 16 vCPUs (Intel Xeon).", "rev-vdW-DF2 relaxation of a slab in our DFT code (80 atoms): 40 s on 16 vCPUs (Intel Xeon).", "rev-vdW-DF2 single point on a slab in our DFT code, with a search for lower electronic states, 3 runs (80 to 98 atoms): 38 to 545 s each on 16 vCPUs (AMD EPYC, Intel Xeon).", "r²SCAN+rVV10 single point on a slab in our DFT code, with a search for lower electronic states, 2 runs (80 to 98 atoms): 399 to 477 s each on 16 vCPUs (Intel Xeon).", "optB88-vdW single point on a slab in our DFT code, with a search for lower electronic states, 2 runs (80 to 98 atoms): 35 to 124 s each on 16 vCPUs (AMD EPYC, Intel Xeon).", "RPBE single point on a slab in our DFT code, with a search for lower electronic states, 2 runs (80 to 98 atoms): 28 to 54 s each on 16 vCPUs (AMD EPYC).", "searches for saddles and their ends with a learned potential, and not DFT (98 atoms): 35 s on one shared H100.", "rev-vdW-DF2 force constants of an adsorbate by finite differences in our DFT code, 3 runs (98 atoms): 717 to 1,246 s each on 16 vCPUs (AMD EPYC, Intel Xeon)."]}